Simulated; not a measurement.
{"formula": "Zr3Ni2", "space_group": "P4/mbm", "property": "optical response and colour of a metal", "method": {"name": "r²SCAN", "program": "dft", "known_error": "In our tests on 21 metals, its reflectance near 633 nm missed the measured one by 4 percentage points in the median, but by 19 to 28 in copper, TiN and AuAl₂, and in an earlier test by 38 in VN."}, "notes": ["The spectrum is that of independent particles, without local fields or spin–orbit coupling. The free electrons' damping isn't calculated, but taken as 0.1 eV. The transitions between bands are smeared by 0.1 eV, and their lifetimes, which would smooth peaks and dips, are left out.", "A reflectance is a flat surface's at normal incidence, and the colour is that of its mirror reflection in daylight. They and ε are means over polarisations. The film is free-standing and has that mean ε, and the sunlight is AM1.5G. The sphere is far smaller than the wavelength, and a value for a range is a mean over photon energy. The dip is the lowest clear local minimum from 390 to 750 nm, and its place is only rough.", "The lowest plasmon is taken as the first energy at which ε₁ rises through zero with an ε₂ under 2, or under 5 if that zero is sharp. The strongest peak of energy loss can lie far higher. Over 8 eV ε₁ often grazes zero, so the plasmon can be many eV wide, and another zero could have counted. Its energy hasn't been tested against measurement."], "values": {"unscreened_plasma_energy_of_free_electrons_eV": 2.97, "least_unscreened_plasma_energy_over_polarisations_eV": 2.31, "polarisation_of_plasmon_and_onset": "along c", "lowest_plasmon_eV": 15.5, "interband_onset_eV": null, "reflectance_percent": {"450 nm": 50, "550 nm": 59, "633 nm": 60, "650 nm": 61}, "permittivity_at_633_nm": {"ε1": -5.2, "ε2": 20}, "dip_in_reflectance": {"wavelength_nm": 410, "reflectance_percent": 48}, "interband_ε2": {"0.5 eV": 103, "0.75 eV": 66, "1 eV": 61, "1.25 eV": 42, "1.5 eV": 32, "2 eV": 20, "3 eV": 14, "5 eV": 8.0}, "plasmonic_quality_−ε1/ε2_at_633_nm": 0.26, "colour_CIELAB": {"L*": 81, "a*": -2, "b*": 8, "C*": 8}, "sunlight_absorbed_by_an_opaque_piece_percent": 37, "daylight_through_a_10_nm_film_percent": 23, "width_of_hyperbolic_range_eV": 0.0, "absorption_of_a_small_sphere_in_water_um2_per_um3": {"400 to 700 nm": 16, "700 to 1350 nm": 4.0}, "mean_interband_ε2_from_800_to_2500_nm": 57}, "structure": {"cell": {"a": 7.334, "c": 3.301}, "sites": [["Zr", "2a", 0, 0, 0], ["Zr", "4h", 0.1661, 0.6661, 0.5], ["Ni", "4g", 0.3762, 0.8762, 0]], "relaxed_in": "r²SCAN", "starting_structure": "a calculated one from the Open Quantum Materials Database"}, "ground_state": {"method": "r²SCAN", "program": "dft", "energy_above_hull_meV_per_atom": 57, "magnetic_order": "none"}, "notes_on_the_results": {"notes": ["The free electrons' plasma energy is 2.97 eV (2.3 across c and 4.0 along c). The plasmon is given for light polarised along c, where the crystal conducts best. That polarisation's ε₁ first rises through zero at 2.92 eV, but with an ε₂ of 11 that is too damped to count as a plasmon. The lowest zero that is sharp, or has little loss, is the plasmon at 15.50 eV.", "For light polarised along c, the ε₂ of the transitions between bands is already over 1 at 0.3 eV, the lowest energy that is looked at, so no onset is given. A clear window, in which it stays under 1 just above the plasmon, is looked for only where the plasmon lies under 5 eV.", "At 633 nm, by axis, ε is −0.56 + 21i across c and −15 + 18i along c. Depending on the polarisation, it reflects 55% across c and 71% along c, a contrast of 16 points.", "The absorption of a small sphere of it in water has no strong, clear peak between 0.5 and 5 eV, but rises to 66 μm² per μm³ by 5 eV. The sphere's plasmon needs ε₁ near −3.5 and a small ε₂.", "From 0.3 eV, the lowest energy that is looked at, to 0.99 eV, ε₁ is negative for one polarisation and positive for another, and that is the widest of several such stretches. But to count as hyperbolic it has to be larger in size than ε₂ in both, and no such range is 0.05 eV wide. Within that stretch it comes nearest at 0.33 eV, where ε is 26 + 122i across c and −56 + 180i along c."]}, "run_times": {"this_property": ["r²SCAN single point with independent-particle optics (10 atoms, 350 k-points, 175-point k-mesh for the optics, 177 bands, k·p interpolation between the k-points): 2.1 min on 4 vCPUs (AMD EPYC)."]}}